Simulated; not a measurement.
{"formula": "C15H20Cl2NRh", "space_group": "P2_1/m", "property": "band gap", "method": {"name": "HSE06, without phonons or spin–orbit coupling, but for the values that name the coupling", "program": "dft", "known_error": ""}, "notes": ["If this gap lies between the filled and the empty d levels of Rh, excitations within that shell can absorb light far below it.", "Coordinates of k are in the reciprocal axes of the conventional cell."], "structure": {"cell": {"a": 7.07, "b": 12.916, "c": 8.385, "beta": 107.42}, "sites": [["N", "2e", 0.0048, 0.25, 0.0902], ["H", "2e", 0.1512, 0.25, 0.5728], ["H", "2e", 0.378, 0.25, 0.0213], ["H", "4f", 0.0075, 0.0901, 0.1013], ["H", "4f", 0.1008, 0.0834, 0.4113], ["H", "4f", 0.2584, 0.6591, 0.5709], ["H", "4f", 0.3288, 0.5498, 0.476], ["H", "4f", 0.3223, 0.5017, 0.2204], ["H", "4f", 0.3589, 0.5407, 0.0314], ["H", "4f", 0.3996, 0.6812, 0.8857], ["H", "4f", 0.4331, 0.0223, 0.7913], ["H", "4f", 0.5121, 0.6285, 0.6126], ["Rh", "2e", 0.858, 0.25, 0.8308], ["C", "2e", 0.1147, 0.25, 0.4376], ["C", "2e", 0.5384, 0.25, 0.0421], ["C", "2e", 0.5732, 0.25, 0.8763], ["C", "4f", 0.0323, 0.1604, 0.1753], ["C", "4f", 0.0868, 0.1576, 0.3484], ["C", "4f", 0.3686, 0.6292, 0.5155], ["C", "4f", 0.3832, 0.695, 0.3747], ["C", "4f", 0.4056, 0.6597, 0.217], ["C", "4f", 0.4137, 0.5501, 0.1666], ["Cl", "4f", 0.0816, 0.1144, 0.7989]], "relaxed_in": "r²SCAN+rVV10", "starting_structure": "a measured one from the Crystallography Open Database"}, "values": {"band_gap_eV": 3.77, "gap_type": "direct", "valence_top_at": "zone-boundary point k = (0.5, 0, 0)", "conduction_bottom_at": "zone-boundary point k = (0.5, 0, 0)", "least_direct_gap_eV": 3.77, "band_gap_with_spin_orbit_eV": 3.74}, "ground_state": {"method": "r²SCAN+rVV10", "program": "dft", "energy_above_hull_meV_per_atom": 113, "band_gap_eV": 2.62, "magnetic_order": "none"}, "notes_on_the_results": {"notes": ["The valence bands are as high at Γ, to within 0.01 eV.", "The gap with spin–orbit coupling is HSE06's, less the 0.03 eV that the coupling takes from the gap in r²SCAN on this structure."]}, "run_times": {"this_property": ["HSE06 single point with band energies (78 atoms, 12 k-points, bands at 7 k-points): 53 s on 32 vCPUs (Intel Xeon).", "r²SCAN single point, 2 runs (78 atoms): 5 s (12 k-points) and 13 s (48 k-points) on 16 vCPUs (AMD EPYC).", "r²SCAN single point with band energies, 3 runs (78 atoms, 12 k-points): from 17 s (bands at 44 k-points) to 23 s (bands at 68 k-points) on 16 vCPUs, summing to 57 s.", "r²SCAN+SOC single point with band energies (78 atoms, 12 k-points, with a search for the band edges over many further k-points): 47 s on 16 vCPUs (Intel Xeon).", "Together these used 61 vCPU-minutes.", "Of these, the runs added for a study of the band edges with spin–orbit coupling (methods run: r²SCAN, r²SCAN+SOC) used 33 vCPU-minutes.", "A calculation may also rest on runs that weren't added for it."]}}